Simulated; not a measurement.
{"formula": "C5H6NO7V3", "space_group": "P2_1", "property": "refractive index and optical absorption", "method": {"name": "r²SCAN+rVV10 by independent particles, moved to HSE06's gap, without excitons, local fields, phonons or spin–orbit coupling", "program": "dft", "known_error": "We have no test on magnets, and in our tests on 54 other crystals with direct gaps over 1.2 eV, it missed the refractive index measured below the gap by 3% on average."}, "notes": ["The onsets share the error of HSE06's gap. In our tests on seven magnetic oxides of Ti or V, HSE06's gap was 0.9 to 2.2 eV wider than the measured one.", "The remaining notes are on the crystal's structure and ground state.", "Without a U, the gap in r²SCAN+rVV10 of a compound with moments on an open d shell can be several times too narrow.", "r²SCAN+rVV10 can choose the wrong magnetic order, or give one to a crystal that really has none."], "caution": "Some of these results are doubtful; see the notes after them.", "values": {"refractive_index_at_long_wavelengths": 1.9, "electronic_permittivity": 3.59, "refractive_index_at_589_nm": 1.97, "refractive_index_at_589_nm_by_polarisation": {"nearly perpendicular to the bc plane": 1.91, "along b": 1.98, "at 8° from c": 2.01}, "birefringence_at_long_wavelengths": 0.127, "birefringence_at_589_nm": 0.096, "abbe_number": 13, "onset_of_direct_absorption_at_1_per_μm_eV": 3.05, "onset_above_band_gap_eV": 0.02, "onset_of_direct_absorption_at_10_per_μm_eV": 3.07, "direct_absorption_at_589_nm_per_μm": 0, "efficiency_of_an_ideal_solar_cell_0.5_μm_thick_by_direct_absorption_percent": 3.9}, "structure": {"cell": {"a": 7.465, "b": 6.599, "c": 9.962, "beta": 98.46}, "sites": [["N", "2a", 0.1465, 0.015, 0.1833], ["H", "2a", 0.0889, 0.3075, 0.1193], ["H", "2a", 0.0837, 0.0377, 0.2686], ["H", "2a", 0.2382, 0.2602, 0.9092], ["H", "2a", 0.2103, 0.7216, 0.2467], ["H", "2a", 0.3748, 0.9212, 0.8724], ["H", "2a", 0.3632, 0.6489, 0.0436], ["V", "2a", 0.1377, 0.0503, 0.5628], ["V", "2a", 0.2716, 0.5442, 0.6395], ["V", "2a", 0.4627, 0.3283, 0.4404], ["C", "2a", 0.1511, 0.1669, 0.0944], ["C", "2a", 0.2339, 0.1375, 0.981], ["C", "2a", 0.2222, 0.8334, 0.169], ["C", "2a", 0.3109, 0.9495, 0.9617], ["C", "2a", 0.3057, 0.7965, 0.0569], ["O", "2a", 0.0115, 0.5438, 0.5872], ["O", "2a", 0.0268, 0.061, 0.6878], ["O", "2a", 0.2768, 0.8269, 0.579], ["O", "2a", 0.2762, 0.2708, 0.561], ["O", "2a", 0.3013, 0.5322, 0.8012], ["O", "2a", 0.3617, 0.4159, 0.2998], ["O", "2a", 0.5023, 0.542, 0.5716]], "relaxed_in": "r²SCAN+rVV10", "starting_structure": "a measured one from the Crystallography Open Database"}, "ground_state": {"method": "r²SCAN+rVV10", "program": "dft", "energy_above_hull_meV_per_atom": 144, "magnetic_order": "antiferromagnetic"}, "notes_on_the_results": {"notes": ["Every transition is moved up by 1.83 eV, which makes the least direct gap 3.05 eV, as in HSE06. That is also its band gap, to within 0.02 eV.", "The transition across r²SCAN+rVV10's least direct gap is forbidden or nearly so: its Kane energy 2|p|²/m is under 0.01 eV. The first transition at that point whose mean Kane energy is 1 eV or more lies 2.95 eV higher. But absorption is strong just above that gap, so the transition across the least direct gap doesn't describe the edge.", "Some polarisation reaches 1 per μm at 3.05 eV, and at 3.40 eV all of them do, a spread of 0.35 eV. The first polarisation lies along b and the last at 9° from c, 90° apart.", "Up to 10 eV, the mean ε₂, smoothed, has peaks of 1.4 at 3.4 eV, 0.85 at 4.3 eV and 5.0 at 7.3 eV.", "Sunlight (AM1.5G) offers 1.7 mA/cm² above the band gap of 3.04 eV, of which a film 500 nm thick on a mirror, with no reflection at its front, absorbs 1.6. With only the radiative loss of a perfect absorber with that gap, a film's efficiency would be 3.9%. That is as uncertain as the absorption near the edge.", "The shift exceeds the gap that it corrects, so the strength of the absorption near the edge is uncertain. Where that absorption is strong, the index is uncertain too, even at long wavelengths. In a magnet one shift for all transitions is crude, and those within an ion's own shell, which colour many such crystals, are missing. Local fields would lower the index and the absorption most for light polarised perpendicular to its layers. In our tests on four layered semiconductors, that index less the one within the layers was 0.2 to 0.6 too high, so a large birefringence may be half the real one, and a small one many times too small or of the wrong sign."]}, "run_times": {"this_property": ["HSE06 single point with band energies (88 atoms, 4 k-points, bands at 7 k-points, spin-polarised): 4.7 min on 32 vCPUs (AMD EPYC).", "r²SCAN+rVV10 single point with independent-particle optics, 2 runs (88 atoms, 50 k-points, spin-polarised): 8.7 min (1 k-point for the optics, 167 empty bands) and 2.7 h (285 empty bands) on 16 vCPUs (AMD EPYC).", "Together these used 48 vCPU-hours."]}}